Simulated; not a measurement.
{"formula": "CsMn2SnBr8", "space_group": "P-3", "property": "refractive index and optical absorption", "method": {"name": "r²SCAN+U+rVV10 by independent particles, moved to HSE06's gap, without excitons, local fields, phonons or spin–orbit coupling", "program": "dft", "known_error": "We have no test on magnets, and in our tests on 54 other crystals with direct gaps over 1.2 eV, it missed the refractive index measured below the gap by 3% on average."}, "notes": ["In a magnet one shift for all transitions is crude, and those within an ion's own shell, which colour many such crystals, are missing.", "HSE06 can hold up moments and open a false gap in a compound that is really a metal, as many with one d electron or a mixed valence are.", "The onsets share the error of HSE06's gap. We have no test on such magnets, and in our tests on 44 magnetic insulators of 3d metals HSE06 missed the measured gap by 0.7 eV on average.", "The remaining notes are on the crystal's structure and ground state.", "In our tests on five chlorides and bromides, the gap in r²SCAN with a U was up to 1.5 eV too narrow.", "r²SCAN+U+rVV10 can choose the wrong magnetic order, or give one to a crystal that really has none."], "values": {"refractive_index_at_long_wavelengths": 2.08, "electronic_permittivity": 4.31, "refractive_index_at_589_nm": 2.05, "refractive_index_at_589_nm_by_polarisation": {"across c": 2.2, "along c": 1.72}, "birefringence_at_long_wavelengths": 0.062, "birefringence_at_589_nm": 0.48, "abbe_number": null, "onset_of_direct_absorption_at_1_per_μm_eV": 1.46, "onset_above_band_gap_eV": 0.84, "onset_of_direct_absorption_at_10_per_μm_eV": 2.0, "direct_absorption_at_589_nm_per_μm": 8.3, "efficiency_of_an_ideal_solar_cell_0.5_μm_thick_by_direct_absorption_percent": 9.3}, "structure": {"cell": {"a": 6.807, "c": 9.727}, "sites": [["Cs", "1a", 0, 0, 0], ["Mn", "2d", "1/3", "2/3", 0.2522], ["Sn", "1b", 0, 0, 0.5], ["Br", "2d", "1/3", "2/3", 0.0024], ["Br", "6g", 0.025, 0.3407, 0.6696]], "relaxed_in": "r²SCAN+U+rVV10 (U = 1.7 eV on Mn)", "starting_structure": "a calculated one from the Alexandria database"}, "ground_state": {"method": "r²SCAN+U+rVV10", "program": "dft", "energy_above_hull_meV_per_atom": 111, "magnetic_order": "ferromagnetic"}, "notes_on_the_results": {"notes": ["Every transition is moved up by 0.56 eV, which makes the least direct gap 1.36 eV, as in HSE06. The band gap in HSE06 is 0.62 eV, and without a phonon or the flip of a spin nothing is absorbed between the two.", "The transition across r²SCAN+U+rVV10's least direct gap, at Γ, is weak: its Kane energy 2|p|²/m is 0.67 eV, as a mean over polarisations (1.0 across c and 0.00 along c). That is summed over the 2 transitions within about 0.03 eV of the lowest. The first transition at that point whose mean Kane energy is 1 eV or more lies 0.25 eV higher.", "Some polarisation reaches 1 per μm at 1.41 eV, and at 1.59 eV all of them do, a spread of 0.18 eV. By axis, it is first reached at 1.41 eV across c and 1.59 eV along c.", "Up to 8 eV, the mean ε₂, smoothed by 0.1 eV, has 5 peaks, of which the lowest in energy and the most prominent are 1.8 at 2.0 eV, 3.0 at 4.0 eV, 3.7 at 6.0 eV and 3.5 at 7.4 eV.", "Light of 589 nm lies above the direct gap, so the index there is the real part of a complex one, which we haven't tested and which can change fast with the wavelength. The mean index doesn't rise from 656 nm to 486, where it is 2.27 and 1.90, so it has no Abbe number.", "Sunlight (AM1.5G) offers 61.6 mA/cm² above the band gap of 0.62 eV, of which a film 500 nm thick on a mirror, with no reflection at its front, absorbs 30.6 by direct transitions. With only the radiative loss of a perfect absorber with that gap, a film's efficiency would be 9.3%."]}, "run_times": {"this_property": ["HSE06 single point with band energies, 2 runs (12 atoms, 18 k-points, bands at 4 k-points, spin-polarised): 26 to 40 s each on 16 vCPUs.", "PBEsol+U single point, 2 runs (12 atoms, 9 k-points, spin-polarised): 12 to 13 s each on 4 vCPUs (Intel Xeon).", "PBEsol+U search for the lowest filling of the orbitals (12 atoms, 9 k-points, spin-polarised, light settings): 8 s on 4 vCPUs (Intel Xeon).", "r²SCAN+U+rVV10 single point with independent-particle optics (12 atoms, 150 k-points, 75-point k-mesh for the optics, 137 bands, k·p interpolation between the k-points, spin-polarised): 37 s on 16 vCPUs (Intel Xeon).", "r²SCAN+U+rVV10 single point with independent-particle optics (12 atoms, 150 k-points, 1 k-point for the optics, 30 empty bands, spin-polarised): 58 s on 16 vCPUs (Intel Xeon).", "Together these used 45 vCPU-minutes."]}}